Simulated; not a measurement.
{"formula": "Rb4Sc3PuTe8", "space_group": "R-3m", "property": "magnetic ground state among collinear orders", "method": {"name": "r²SCAN+rVV10", "program": "dft", "known_error": "On compounds of Ce, Yb and the actinides in our tests, it told rightly whether a magnet has a net moment or is an antiferromagnet in 29 of 41, and gave moments to 30 of 43 that have no magnetic order."}, "notes": ["The moments are spins alone, and a site's is that within a sphere whose radius is about 0.4 of its atom's shortest bond.", "The values with spin–orbit coupling rest on a further run, with no atom moved and the spins started along c. All the others leave it out. A small change in an actinide's spin doesn't show that the coupling matters little.", "A partly filled 5f shell has several states in r²SCAN, and a calculation can end in one that is up to 0.1 eV per atom above the lowest, with another gap and another ranking of the magnetic orders.", "The moments on plutonium are the spins alone, without the orbital moment, which opposes the spin and is usually as large or larger. The real moments on plutonium, and their order, may be quite different, or they may vanish. With five 5f electrons plutonium's real moment is about 1 μB at most, and with six it is zero, so a larger spin here doesn't mean a larger real moment.", "The fillings of the 5f orbitals in these states weren't compared, so some of the difference between them may not be a coupling of the spins.", "With moments on an open 5f shell, the gap in r²SCAN+rVV10 was typically one to two thirds of HSE06's in our tests, both without spin–orbit coupling, which may narrow them."], "caution": "Some of these results are doubtful; see the notes after them.", "structure": {"cell": {"a": 8.769, "c": 25.152}, "sites": [["Rb", "3a", 0, 0, 0], ["Rb", "9e", 0.5, 0, 0], ["Sc", "9d", 0.5, 0, 0.5], ["Pu", "3b", 0, 0, 0.5], ["Te", "6c", 0, 0, 0.2301], ["Te", "18h", 0.1593, 0.8407, 0.1015]], "relaxed_in": "r²SCAN+rVV10", "starting_structure": "a calculated one from the Alexandria database"}, "values": {"magnetic_order": "antiferromagnetic", "kind_of_order_is_decided_in_this_method": false, "net_moment_μB_per_formula_unit": 0.0, "site_moments_μB": {"Pu": [4.94, -4.94]}, "with_spin_orbit": {"sizes_of_spin_moments_μB": {"Pu": 4.75}}, "without_it_on_the_same_k_points": {"sizes_of_spin_moments_μB": {"Pu": 4.94}}, "list_of_orders": [{"order": "the ground state's order (spins opposed in 2/3 of the Pu–Pu pairs at 8.78 Å and 1/3 at 9.78 Å)", "energy_meV_per_magnetic_atom": -106}, {"order": "spins opposed in 2/3 of the Pu–Pu pairs at 8.78 Å and 2/3 at 9.78 Å", "energy_meV_per_magnetic_atom": -106}, {"order": "parallel spins", "energy_meV_per_magnetic_atom": 0}, {"order": "spins opposed in none of the Pu–Pu pairs at 8.78 Å and all at 9.78 Å", "energy_meV_per_magnetic_atom": 56}]}, "ground_state": {"method": "r²SCAN+rVV10", "program": "dft", "energy_above_hull_meV_per_atom": 10}, "notes_on_the_results": {"notes": ["Its opposed spins lie so far apart that its lead over parallel ones probably comes from another filling of the orbitals, and not from their coupling, so the kind of order isn't decided.", "By their coarse meshes of k-points, the list's energies can be several meV off.", "Spins are opposed in 2/3 of the Pu–Pu pairs at 8.77 Å and in 1/3 at 9.79 Å. The spins form alternating (101) layers, 7.3 Å apart. With its spins parallel, the net moment is 5.00 μB per formula unit, which counts the spin outside the spheres too.", "This is the lowest state found from four collinear starts. The list's distances and energies, per Pu, are from rougher runs with fewer k-points, on the structure relaxed from parallel spins. With the two compared states relaxed and with the full k-points, this state lies 107 meV per Pu below parallel spins. In the list, the state at +56 is a metal.", "In its magnetic order, a distortion strains the crystal by up to 0.3%, which is averaged out in the structure that is given.", "The ground state's band edges weren't searched for again with spin–orbit coupling, so its gap with that may be too wide."]}}